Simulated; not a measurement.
{"formula": "TaCo3Zn2", "space_group": "Cmmm", "property": "plasma frequency and Fermi velocity", "method": {"name": "r²SCAN", "program": "The DFT code and BoltzTraP2 26.3.1", "known_error": "In our tests on 28 metals, its plasma frequencies missed the measured ones by 13% in the median and were mostly too high, most of all in the magnets Fe and FeSn, at 1.7 and 2.6 times the measured."}, "notes": ["BoltzTraP2 interpolated the bands from 228 irreducible k-points. The sums over the Fermi surface are at 300 K, without spin–orbit coupling. The plasma frequency is Drude's, unscreened. All electrons are taken to have one mean free path λ, which isn't calculated. Correlations that make electrons heavier are left out.", "These are the figures of the magnetic order that is given, and can change much with that order.", "The remaining notes are on the crystal's structure and ground state.", "r²SCAN puts the magnetic metals Cr, Fe and Co too low in energy beside many of their compounds, so one that has been made can seem unstable, most of all where that element is among its competing phases.", "r²SCAN can give a metal moments that are too large, or that the real one lacks, and can choose the wrong order."], "structure": {"cell": {"a": 4.21, "b": 12.616, "c": 5.668}, "sites": [["Ta", "4i", 0, 0.1593, 0], ["Co", "4k", 0, 0, 0.263], ["Co", "8n", 0, 0.331, 0.2506], ["Zn", "2b", 0.5, 0, 0], ["Zn", "2c", 0.5, 0, 0.5], ["Zn", "4j", 0, 0.1685, 0.5]], "relaxed_in": "r²SCAN", "starting_structure": "a calculated one from the Alexandria database"}, "values": {"plasma_frequency_eV": 3.13, "rms_fermi_velocity_1e5_m_per_s": 3.99, "resistivity_times_mean_free_path_1e-16_ohm_m2": 20.8, "lowest_plasma_frequency_eV": 1.65, "highest_plasma_frequency_eV": 3.95, "resistivity_times_mean_free_path_along_best_axis_1e-16_ohm_m2": 13.3, "resistivity_times_mean_free_path_along_worst_axis_1e-16_ohm_m2": 58.5}, "ground_state": {"method": "r²SCAN", "program": "dft", "energy_above_hull_meV_per_atom": 43, "magnetic_order": "antiferromagnetic"}, "notes_on_the_results": {"notes": ["The plasma frequency is 3.95 eV along a, 3.34 along b and 1.65 along c, with a root mean square of 3.13. On their own k-mesh, these sums have 0.30 states per eV and atom at the Fermi level.", "The resistivity times λ is 13.3 × 10⁻¹⁶ Ω m² along a, 19.2 along b and 58.5 along c, with a harmonic mean of 20.8."]}, "run_times": {"this_property": ["r²SCAN single point with band energies, 3 runs (12 atoms, 576 k-points, spin-polarised): from 37 s (bands at 99 k-points) to 75 s (bands at 320 k-points) on 16 vCPUs (AMD EPYC), summing to 2.7 min.", "BoltzTraP2, band interpolation and Boltzmann transport, 2 runs (12 atoms, 8 bands): 4 s (99 irreducible k-points) and 4 s (228 irreducible k-points) on 4 vCPUs.", "Together these used 43 vCPU-minutes."]}}